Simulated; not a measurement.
{"formula": "FeNi4Rh4", "space_group": "I4/mmm", "property": "magnetocrystalline anisotropy and orbital moments", "method": {"name": "r²SCAN with spin–orbit coupling, in the projected form, by second variation, summed by tetrahedra", "program": "dft", "known_error": "On 20 ferromagnetic metals in our tests, given their measured structures and orders, it had the measured easy direction for 16 and the anisotropy constant within a factor of two for 10, but another order can reverse its sign. r²SCAN has no unique form for spins that can tilt. On 60 random magnets with small cells, in the DFT code but with smearing, older PAW data and coarser k-meshes, the spin–orbit part in its multicollinear form, which we trust less, differed from the projected form's by a median of 21%, and had the other sign for 6. In the projected form, second variation came within 10% of self-consistent runs for 56 of the 58 of those that had both."}, "notes": ["The anisotropy field is 2K/M, the magnetic hardness is √(K/μ₀M²), and the bound on the energy product is for a coercivity as large as that field.", "The anisotropy is for 0 K, and includes the dipolar energy. We haven't tested the orbital moments against measurements.", "The remaining notes are on the crystal's structure and ground state.", "r²SCAN puts the magnetic metals Cr, Fe and Co too low in energy beside many of their compounds, so one that has been made can seem unstable, most of all where that element is among its competing phases.", "r²SCAN can give a metal moments that are too large, or that the real one lacks, and can choose the wrong order."], "caution": "The crystal's structure or ground state is in some doubt; see the notes after the results.", "structure": {"cell": {"a": 7.858, "c": 3.609}, "sites": [["Fe", "2a", 0, 0, 0], ["Ni", "8i", 0.3405, 0, 0], ["Rh", "8h", 0.3333, 0.3333, 0]], "relaxed_in": "r²SCAN", "starting_structure": "a calculated one from the Alexandria database"}, "values": {"anisotropy_constant_MJ_per_m3": 2.55, "anisotropy_energy_meV_per_magnetic_atom": 0.35, "easy_axis": "c", "direction_is_clear_of_the_k_point_error": true, "anisotropy_field_T": 6.6, "magnetic_hardness_parameter": 1.83, "bound_on_the_energy_product_kJ_per_m3": 190, "spin_magnetisation_T": 0.98, "orbital_moments_μB": {"spins along c": {"Fe": 0.054, "Ni": 0.056, "Rh": 0.048}, "spins along a": {"Fe": 0.066, "Ni": 0.056, "Rh": 0.048}}}, "ground_state": {"method": "r²SCAN", "program": "dft", "energy_above_hull_meV_per_atom": 51, "magnetic_order": "ferromagnetic"}, "notes_on_the_results": {"notes": ["Spin–orbit coupling is added to the collinear state by second variation. In r²SCAN the spin moments within atomic spheres are Fe 3.18, Ni 0.89, Rh 0.78 μB. The magnetic atoms are taken to be those of Fe and Ni.", "The easy axis is c. Spins at right angles to it, along a, cost 0.355 meV per magnetic atom more, so K = 2.55 MJ/m³, to within about 0.22 from the k-points and how they are summed.", "In meV per magnetic atom, the energy along a less that along c is made of +0.291 from spin–orbit coupling in second variation with smearing, +0.062 from removing the smearing and +0.002 from the dipolar fields between the atoms (without a sample's shape). Half the change in each element's spin–orbit energy is Fe −0.060, Ni +0.034, Rh +0.319. That splits what two elements cause together equally between them, and would add up to the first part if second order were exact.", "Orbital moments are means over a site's atoms, projected on orthogonalised (Löwdin) atomic orbitals, in second variation, and positive where parallel to the atom's spin.", "The dipolar part is summed over the spin density of the run without spin–orbit coupling. It leaves out each atom's field on itself, taking an atom to be all the points that lie nearest to it.", "In its projected form, r²SCAN sees the spin density only along the direction that is being tested, so a tilt of the spins away from that direction has no exchange field.", "The finest k-mesh has 9,720 points. The directions' energies are summed on it by tetrahedra, which have no smearing but converge more slowly with the k-mesh. The density, the spin and orbital moments and the elements' shares have a Gaussian smearing of 0.1 eV. The PAW data and the cutoff, of 561 eV, are the defaults of the DFT code.", "The remaining notes are on the crystal's structure and ground state.", "The ground state leaves out spin–orbit coupling, which is strong on Rh, and can change or remove the moments, and with them the order and any gap."]}, "run_times": {"this_property": ["r²SCAN single point (9 atoms, 360 k-points, spin-polarised): 20 s on 4 vCPUs (Intel Xeon).", "NumPy and SciPy, dipolar sum over the spin density: 4 s on 4 vCPUs (Intel Xeon).", "r²SCAN single point with force-theorem magnetic anisotropy, continued from the converged state, 2 runs (9 atoms, 360 k-points, spin-polarised): 2.6 min (2,880-point k-mesh for the non-self-consistent bands) and 6.0 min (9,720-point k-mesh for the non-self-consistent bands) on 4 vCPUs (Intel Xeon).", "Together these used 36 vCPU-minutes."]}}